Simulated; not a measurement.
{"formula": "Rb3Ag2CdCl9", "space_group": "P-3m1", "property": "plasma frequency and Fermi velocity", "method": {"name": "r²SCAN+rVV10", "program": "The DFT code and BoltzTraP2 26.3.1", "known_error": "In our tests on 28 metals, its plasma frequencies missed the measured ones by 13% in the median and were mostly too high, most of all in the magnets Fe and FeSn, at 1.7 and 2.6 times the measured."}, "notes": ["BoltzTraP2 interpolated the bands from 181 irreducible k-points. The sums over the Fermi surface are at 300 K, without spin–orbit coupling. The plasma frequency is Drude's, unscreened. All electrons are taken to have one mean free path λ, which isn't calculated. Correlations that make electrons heavier are left out."], "caution": "The crystal's structure or ground state is in some doubt; see the notes after the results.", "values": {"plasma_frequency_eV": 1.7, "rms_fermi_velocity_1e5_m_per_s": 3.62, "resistivity_times_mean_free_path_1e-16_ohm_m2": 67.2, "lowest_plasma_frequency_eV": 1.44, "highest_plasma_frequency_eV": 1.81, "resistivity_times_mean_free_path_along_best_axis_1e-16_ohm_m2": 60.1, "resistivity_times_mean_free_path_along_worst_axis_1e-16_ohm_m2": 87.7}, "structure": {"cell": {"a": 7.201, "c": 8.831}, "sites": [["Rb", "1a", 0, 0, 0], ["Rb", "2d", "1/3", "2/3", 0.3353], ["Ag", "2d", "1/3", "2/3", 0.8392], ["Cd", "1b", 0, 0, 0.5], ["Cl", "3e", 0.5, 0, 0], ["Cl", "6i", 0.1675, 0.8325, 0.6695]], "relaxed_in": "r²SCAN+rVV10", "starting_structure": "a calculated one from the Alexandria database"}, "ground_state": {"method": "r²SCAN+rVV10", "program": "dft", "energy_above_hull_meV_per_atom": 28, "magnetic_order": "none"}, "notes_on_the_results": {"notes": ["The plasma frequency is 1.81 eV in the ab plane and 1.44 along c, with a root mean square of 1.70. On their own k-mesh, these sums have 0.22 states per eV and atom at the Fermi level.", "The resistivity times λ is 60.1 × 10⁻¹⁶ Ω m² in the ab plane and 87.7 along c, with a harmonic mean of 67.2.", "The remaining notes are on the crystal's structure and ground state.", "The ground state's Fermi level lies about 0.5 eV below a gap of about 2.4 eV, with 2 holes between them for every 15 atoms.", "By the formula's charges, there are holes on its Ag or its anions, which r²SCAN+rVV10 may spread too far. So the real crystal may have moments or a gap, as most other salts with such holes do in our calculations."]}, "run_times": {"this_property": ["r²SCAN+rVV10 single point with band energies, 5 runs (15 atoms, 144 k-points): from 13 s (bands at 31 k-points) to 40 s (bands at 320 k-points) on 16 vCPUs, summing to 1.7 min.", "BoltzTraP2, band interpolation and Boltzmann transport, 3 runs (15 atoms, 3 bands): from 2 s (31 irreducible k-points) to 2 s (181 irreducible k-points) on 4 vCPUs (AMD EPYC), summing to 6 s.", "Together these used 28 vCPU-minutes."]}}